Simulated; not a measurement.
{"formula": "Li2ZnCoF6", "space_group": "R3", "property": "relaxed structure and formation energy", "method": {"name": "r²SCAN+U (U = 2.3 eV on Co)", "program": "dft", "known_error": "On oxides and halides with a U in our tests, it missed measured formation enthalpies by 0.03 eV per atom and volumes by 1% on average. Its competing phases and elements may have used any of our builds. Put on one zero, their energies agreed within 0.13 meV per atom in nine of ten, but about one magnetic run in fifty ended in another state."}, "notes": ["A learned potential took the relaxation's first steps, and DFT finished it. No distortion of lower symmetry was looked for, except any that an order of spins or orbitals brings, so the crystal may be unstable against one.", "The hull is built from a list of measured and predicted phases of these elements, in the same method. Most of those were relaxed by a learned potential and then loosely by DFT, which in a few left the potential's cell as it was.", "The energies of the metals with a U, and of O₂, F₂ and Cl₂, each have a shift that is fitted to measured formation enthalpies.", "In our tests on fluorides of Cr and Co, the method favoured the metal's higher valence by about 0.2 eV per metal atom, which bears on the energy above the hull.", "A label such as Li1 counts that element's sites, in the structure's order.", "The formation energy is relative to bcc Li, hcp Zn, Co's fitted energy and F₂'s fitted energy.", "Our list of phases has no other structure of this formula, so none was compared.", "In our tests on five chlorides and bromides, the gap in r²SCAN with a U was up to 1.5 eV too narrow. We have tested no fluoride, whose gap may be several eV too narrow.", "r²SCAN+U can choose the wrong magnetic order, or give one to a crystal that really has none."], "caution": "Some of these results are doubtful; see the notes after them.", "values": {"formation_energy_eV_per_atom": -2.75, "energy_above_hull_meV_per_atom": 13, "band_gap_eV": 4.05, "gap_is_direct": true, "least_direct_gap_eV": 4.05, "density_g_per_cm3": 4.08, "volume_Å3_per_atom": 10.27, "magnetic_order": "ferromagnetic", "kind_of_order_is_decided_in_this_method": false, "net_moment_μB_per_formula_unit": 3.0, "dimensions_of_bonding": 3, "is_polar": true, "nearest_neighbours_Å": {"Li–F": 1.92, "Zn–F": 1.99, "Co–F": 2.01}, "neighbours": {"Li1": "6 F (3 at 1.94 and 3 at 2.14 Å) [LiF₆ octahedron, uneven bonds, angles 78 to 103°]", "Li2": "6 F (3 at 1.92 and 3 at 2.18 Å) [LiF₆ octahedron, uneven bonds, angles 77 to 104°]", "Zn": "6 F (3 at 1.99 and 3 at 2.08 Å) [ZnF₆ octahedron, angles 81 to 100°]", "Co": "6 F (3 at 2.01 and 3 at 2.08 Å) [CoF₆ octahedron, angles 82 to 100°]", "F1": "2 Li at 1.92 and 2.14 Å, 1 Co at 2.01 Å and 1 Zn at 2.08 Å", "F2": "2 Li at 1.94 and 2.18 Å, 1 Zn at 1.99 Å and 1 Co at 2.08 Å"}, "shortest_distances_of_other_pairs_Å": {"Li–Zn": 2.84, "Li–Co": 2.87, "Li–Li": 3.7, "Zn–Co": 3.72}, "lowest_mixture_of_other_formulas": [{"formula": "LiF", "space_group": "Fm-3m", "share_of_atoms": 0.4, "formation_energy_eV_per_atom": -3.182, "structure_is_from": "the Materials Project"}, {"formula": "CoF2", "space_group": "P4_2/mnm", "share_of_atoms": 0.3, "formation_energy_eV_per_atom": -2.363, "structure_is_from": "the Materials Project"}, {"formula": "ZnF2", "space_group": "P4_2/mnm", "share_of_atoms": 0.3, "formation_energy_eV_per_atom": -2.605, "structure_is_from": "the Materials Project"}], "energy_above_that_mixture_meV_per_atom": 13}, "structure": {"cell": {"a": 5.084, "c": 13.759}, "sites": [["Li", "3a", 0, 0, 0], ["Li", "3a", 0, 0, 0.4972], ["Zn", "3a", 0, 0, 0.2065], ["Co", "3a", 0, 0, 0.706], ["F", "9b", 0.0238, 0.3624, 0.7735], ["F", "9b", 0.0229, 0.6654, 0.2737]], "relaxed_in": "r²SCAN+U (U = 2.3 eV on Co)", "before_relaxation": {"source": "a calculated one from the Alexandria database", "space_group": "R3", "cell": {"a": 5.174, "c": 14.032}, "sites": [["Li", "3a", 0, 0, 0], ["Li", "3a", 0, 0, 0.4968], ["Zn", "3a", 0, 0, 0.206], ["Co", "3a", 0, 0, 0.7047], ["F", "9b", 0.026, 0.3586, 0.7733], ["F", "9b", 0.0262, 0.6681, 0.2739]]}}, "notes_on_the_results": {"notes": ["Another state ties with parallel spins, which are shown by convention.", "The lowest orders that were compared lie within 1 meV per magnetic atom of each other, so in this method the crystal would order only below about 10 K, if at all, unless other pairs of spins couple more strongly.", "Through its 6 F, Li1 shares a face with 1 Zn, edges with 3 Co, and corners with 6 Li (Li–F–Li 131 to 132°) and 3 Zn. Through its 6 F, Li2 shares a face with 1 Co, edges with 3 Zn, and corners with 6 Li (Li–F–Li 131 to 132°) and 3 Co. Through its 6 F, Zn shares a face with 1 Li, edges with 3 Li, and corners with 3 Li and 6 Co. Through its 6 F, Co shares a face with 1 Li, edges with 3 Li, and corners with 3 Li and 6 Zn.", "The magnetic order is undecided, since the lowest states are too close to rank with confidence.", "Occupations of the d shells' natural orbitals, out of 1 for each spin, with U = 2.3 eV on Co: Co, majority 1.00 × 5 and minority 1.00 × 2, 0.08 × 2, 0.03.", "The electrons with a U may settle in several states, and this is the lowest that a search found in this cell.", "The band gap is direct, at a point near k = (0, 0, 0.63). Both edges of the gap belong to the minority spin. The conduction bands are as low at the zone-boundary point k = (0, 0, 1.5), to within 0.01 eV. Here k is in the reciprocal axes of the conventional cell."]}, "run_times": {"relaxation_and_ground_state": ["The learned potential PET-OMat, first guess at the structure, which DFT may not use (10 atoms): 10 s on 4 vCPUs (Intel Xeon).", "r²SCAN+U single point, 10 runs: from 3 s (10 atoms, 98 k-points, light settings) to 9 s (10 atoms, 128 k-points, spin-polarised, light settings) on 4 vCPUs, summing to 60 s.", "r²SCAN+U single point, 5 runs (spin-polarised): from 8 s (20 atoms, 54 k-points, light settings) to 32 s (20 atoms, 256 k-points) on 16 vCPUs (Intel Xeon), summing to 94 s.", "r²SCAN+U search for the lowest filling of the orbitals, 2 runs (10 atoms, 3×3×3 k-mesh, spin-polarised, light settings): 4 to 22 s each on 4 vCPUs.", "r²SCAN+U relaxation (10 atoms, 98 k-points, spin-polarised, 6 steps): 16 s on 16 vCPUs (Intel Xeon).", "r²SCAN+U single point with band energies, 2 runs (10 atoms, 8×8×8 k-mesh, spin-polarised): 8 s (bands at 90 k-points) and 8 s (bands at 33 k-points) on 16 vCPUs.", "Together these used 40 vCPU-minutes."]}}